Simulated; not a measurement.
{"formula": "Eu2NbVO6", "space_group": "P2_1/c", "property": "Mössbauer parameters", "of": {"nucleus": "151Eu"}, "method": {"name": "r²SCAN", "program": "dft", "known_error": "In our tests its isomer shifts missed 26 measured ones by 1.3 mm/s on average, of a range of 14."}, "notes": ["The parameters are for atoms at rest. Velocities are for the γ ray of 21.54 keV. They are calculated without the U, on the structure and in the magnetic order that r²SCAN+U gave. The coupling is eQVzz, for the ground level's tabulated quadrupole moment Q of +903 mb (Stone, IAEA, INDC(NDS)-0833, 2021).", "The isomer shift is against EuF₃, from the density at the nucleus by a straight line that is fitted to the measured shifts of 26 sites. It spreads the shifts of Eu(II) about half as widely again as they are measured. For Eu(III) it has held only in oxides and a fluoride. Beside Cl and Br, r²SCAN left that ion partly divalent, and its shift 4 mm/s too low. We haven't compared this nucleus's calculated couplings with measured ones.", "Spin–orbit coupling is left out, which can move the gradients at and beside Eu. In our tests it moved some heavy elements' by next to nothing, and Bi's in Bi₂Se₃ by over half.", "The gradients are those of the magnetic state, whose order, uneven filling of the orbitals or slight distortion can give a site a gradient or an asymmetry that the structure's symmetry forbids.", "The remaining notes are on the crystal's structure and ground state.", "r²SCAN can make the volume of a compound of divalent Eu 5% too small.", "r²SCAN puts europium's filled 4f states too high, so the real gap may be much wider than r²SCAN's.", "r²SCAN+U can choose the wrong magnetic order, or give one to a crystal that really has none."], "caution": "The crystal's structure or ground state is in some doubt; see the notes after the results.", "values": {"sites": {"Eu": {"isomer_shift_mm_per_s": -9.2, "quadrupole_coupling_mm_per_s": -11.48, "Vzz_1e21_V_per_m2": -9.14, "asymmetry": 0.33, "Vzz_axis": "at 45° to its shortest bond (to O)"}}}, "structure": {"cell": {"a": 5.559, "b": 5.65, "c": 9.636, "beta": 125.02}, "sites": [["Eu", "4e", 0.263, 0.0445, 0.7527], ["Nb", "2a", 0, 0, 0], ["V", "2d", 0.5, 0, 0.5], ["O", "4e", 0.1713, 0.0176, 0.2468], ["O", "4e", 0.2501, 0.7177, 0.0412], ["O", "4e", 0.323, 0.2094, 0.039]], "relaxed_in": "r²SCAN+U (U = 1 eV on V)", "starting_structure": "a guess, made by putting other elements into another crystal's structure, and relaxing or resizing it with learned potentials"}, "ground_state": {"method": "r²SCAN+U", "program": "dft", "energy_above_hull_meV_per_atom": 0, "magnetic_order": "antiferromagnetic"}, "notes_on_the_results": {"notes": ["No hyperfine field is given, since in our tests at Eu and Gd its contact part was 3 to 8 times the whole measured field.", "The remaining notes are on the crystal's structure and ground state.", "The lowest calculated mixture of competing phases rests on the fitted energy of V, with which that metal's compounds are usually off by 0.1 eV for each of its atoms, and seldom by over 0.3. Alloys and other metal-rich compounds of V are left out in r²SCAN+U, and one of them might lower the mixture.", "The electrons with a U may settle in several states, and this is the lowest that a search found in this cell."]}, "run_times": {"this_property": ["r²SCAN single point, 2 runs (20 atoms, spin-polarised): 22 s (36 k-points) and 2.5 min (150 k-points) on 16 vCPUs.", "r²SCAN single point with electric field gradients (20 atoms, 150 k-points, spin-polarised): 2.1 min on 16 vCPUs (Intel Xeon).", "Together these used 79 vCPU-minutes."]}}